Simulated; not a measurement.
{"formula": "Cu3VTe3S", "space_group": "R3m", "property": "point defect", "of": {"defect": "Cr on Cu's site"}, "method": {"name": "r²SCAN supercell at one k-point, searched from several starting structures in PBEsol, corrected for its size, and set against HSE06's band edges", "program": "VASP 6.6.1, with our DFT code for the band edges and the permittivity, and pydefect 0.10.1 for the correction", "known_error": "Twenty-nine levels of Ti to Cu, nearly all in tetrahedral semiconductors, were 0.2 eV from measured ones on average, but both in gaps of over 3.5 eV were 0.8 too high; formation energies were 0.5 eV off for Schottky and Frenkel pairs, nearly all in halides, and a like calculation of neutral oxygen vacancies was 0.8 eV off."}, "notes": ["Charges from +3 to −1 were calculated, in a supercell of 48 atoms whose images lie 9.9 Å apart. There, at one mean-value k-point, away from Γ, VASP relaxed 28 defect structures with PBEsol, and then, with r²SCAN, the best at each charge that the defect held. A relaxation stops, often at its first step in the second functional, once it is predicted to gain under 4 meV more in the first or 8 meV in the second, and that gain is counted. One that runs out of steps may have up to 50 meV left. The size correction (after Kumagai and Oba) uses a static permittivity of 9.6 to 10.3 by axis.", "Where Cr has a partly filled d or f shell, its levels are less sure, since r²SCAN misplaces such a shell.", "The remaining notes are on the crystal's structure and ground state.", "r²SCAN puts Cu's and Ag's filled d levels too high, so such a compound's gap is typically 0.6 to 1.1 eV too narrow, and can close."], "caution": "Some of these results are doubtful; see the notes after them.", "values": {"host_band_gap_eV": 1.05, "stable_charges": [1, 0, -1], "transition_levels": [{"charges": "+1/0", "above_valence_band_eV": 0.03, "below_conduction_band_eV": 1.02}, {"charges": "0/-1", "above_valence_band_eV": 0.85, "below_conduction_band_eV": 0.19}], "formation_energy_with_fermi_level_at_valence_band_top_eV": {"+1": 1.4, "0": 1.42, "-1": 2.27}, "formation_energy_with_fermi_level_in_mid_gap_eV": 1.42, "growth_for_these_energies": {"favours_the_defect": "most", "chemical_potentials_from_elements_at_0_K_eV": {"Cr": -1.24, "Cu": -0.05}, "in_equilibrium_with": ["solid Cu₃VTeS₃ from our own calculations", "solid Cu₇Te₄ from OQMD", "solid V₃S₄ from the Materials Project", "solid Cr₂VS₄ from the Materials Project"]}, "unpaired_electrons": {"+1": 4, "0": 5, "-1": 4}, "capture_of_a_carrier": {"charge_before": -1, "captures": "hole", "zero_phonon_line_eV": 0.85, "relaxation_energy_eV": 0.08, "mean_phonon_energy_meV": null, "huang_rhys_factor": null, "classical_barrier_to_nonradiative_capture_eV": null, "emission_peak_if_radiative_eV": 0.77, "emission_width_at_300_K_eV": 0.15}}, "structure": {"cell": {"a": 8.055, "c": 10.308}, "sites": [["Cu", "9b", 0.1599, 0.8401, 0], ["V", "3a", 0, 0, 0.1677], ["Te", "9b", 0.1727, 0.8273, 0.2496], ["S", "3a", 0, 0, 0.9538]], "relaxed_in": "r²SCAN", "starting_structure": "a calculated one, made by putting other elements into a structure from the Materials Project or the Crystallography Open Database and relaxing it with the learned potential PET-OMat"}, "ground_state": {"method": "r²SCAN", "program": "our DFT code", "energy_above_hull_meV_per_atom": 3, "magnetic_order": "none"}, "notes_on_the_results": {"notes": ["Aligned by the mean electrostatic potential, HSE06's valence-band top lies 0.32 eV below r²SCAN's, and its conduction-band bottom 0.13 eV above r²SCAN's, whose gap is 0.60 eV with the supercell's settings. These values leave out spin–orbit coupling, which narrows the ground state's gap by 0.04 eV. Unless it is said below, a deep level stays put while those edges move, so its depth changes by that edge's shift.", "At a charge of +1, with four unpaired electrons and 59% of the atoms' spin on one Cr, it has 1 S at 2.33 Å and 3 Te at 2.65 to 2.72 Å, where Cu had 1 S at 2.28 Å and 3 Te at 2.57 Å. At a charge of 0, with five unpaired electrons and 58% of the atoms' spin on one Cr, it has 1 S at 2.35 Å and 3 Te at 2.67 to 2.71 Å, where Cu had 1 S at 2.28 Å and 3 Te at 2.57 Å. At a charge of −1, with four unpaired electrons and 58% of the atoms' spin on one Cr, it has 1 S at 2.34 Å, 3 Te at 2.67 to 2.71 Å and 1 V at 2.82 Å, where Cu had 1 S at 2.28 Å, 3 Te at 2.57 Å and 1 V at 2.82 Å.", "These energies put the crystal 3 meV per atom above its competing phases of other formulas, which is within the functional's error, so it is taken as level with them, which narrows the chemical potentials' range or fixes them.", "At a charge of −1 the defect can capture a hole from the valence-band top, which frees 0.85 eV. The atoms then move, by 1.7 amu^½ Å in mass-weighted distance, and give 0.08 eV to phonons, so the emission peaks at 0.77 eV. They relax too little within the cell for the phonons' energy to be told from noise, but by a classical estimate the band is 0.15 eV wide at half its height at 300 K. As it came, that energy is 23 meV, for a Huang–Rhys factor of 3.7, which is only for information. The two states' parabolas cross 1.8 eV up, which is the classical barrier to capture without light. Any error in HSE06's gap passes into these energies. This isn't the light of a transition within Cr's own d or f shells, which wasn't calculated. With so little relaxation the barrier can't be told from noise either. In our tests in GaN, this method's emission peaks were 0.15 to 0.9 eV too low.", "These numbers aren't settled, and are only for information. With the Fermi level at the valence-band top, the formation energy came out at 4.28 eV at a charge of +3.", "The level (+1/0) lies inside r²SCAN's own valence band, and would leave the gap if it moved with that edge to HSE06's. The level (+1/0) lies so near the valence-band top that the charge +1 may not be stable. Only the nearest neighbours are listed, so longer bonds may be left out."]}, "run_times": {"this_property": ["Our DFT code, HSE06 single point with band energies (8 atoms, 108 k-points, bands at 5 k-points): 1.9 min on 16 vCPUs (Intel Xeon).", "Our DFT code, HSE06 single point (8 atoms, 108 k-points): 52 s on 16 vCPUs (Intel Xeon).", "Our DFT code, r²SCAN single point with band energies (8 atoms, 108 k-points, bands at 4 k-points): 13 s on 4 vCPUs (Intel Xeon).", "Our DFT code, r²SCAN DFPT Γ-point phonons, permittivity and Born charges with their ground state (8 atoms, 112 k-points, 250-point k-mesh for the density and further k-points of its own for the field's response): 66 s on 16 vCPUs (AMD EPYC).", "pydefect, finite-size charge corrections, 29 runs: 2 to 4 s each on 4 vCPUs, summing to 78 s.", "Its runs, timed or not, include those on the perfect crystal, and any on an element, but not those behind its hull of competing phases."]}}